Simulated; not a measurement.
{"series": "decomposition of an adsorbed fragment, as the reaction changes (crystal: Si; face: (001)-2×1; cover of the other sites: none; bridging the two atoms of one dimer (Si and Si))", "what_changes": "the reaction", "about": "These values are gathered from the members' own records, and the series may have further members that aren't given here. A pair of members is compared in the methods that have both. The methods disagree on it if two put it in opposite orders, each by more than any stated margin, and it's otherwise too close to tell if one is within that margin. Signs are counted likewise. A percentage is null where the mean size is within the margin. Agreement between methods doesn't show that they're right.", "quantities": [{"quantity": "the barrier from the lowest earlier minimum on the surface to the saddle, in eV", "methods_and_checks": ["Plane-wave PAW DFT on slabs in the DFT code, with no zero-point terms. A learned potential proposed the structures, r²SCAN+rVV10 converged them, and any other method is a single point on those. This sort of step missed our check against measurements. Against a barrier that we estimated from the measured lifetime of SiH₃ on Si(001) and an assumed prefactor, with zero-point terms added and the lowest of our mechanisms, r²SCAN+rVV10 was 0.34 eV too low (36% of its size). On the same structures the error was 0.34 eV (37%) in HSE06-D3(BJ), 0.53 eV (56%) in rev-vdW-DF2, 0.40 eV (43%) in RPBE. RPBE has no dispersion term, so can put a state that dispersion binds, as it does a large adsorbed molecule, far too high. The methods' agreement is therefore also counted without it."], "members": [{"member": "AsH* → As* + H*", "note": "Its own record lists a doubt.", "r²SCAN+rVV10": 0.64, "HSE06-D3(BJ)": 0.8, "rev-vdW-DF2": 0.59, "RPBE": 0.62}, {"member": "BCl* → B* + Cl*", "note": "Its own record lists a doubt.", "r²SCAN+rVV10": 1.17, "HSE06-D3(BJ)": 1.22, "rev-vdW-DF2": 1.07, "RPBE": 1.21}, {"member": "BH* → B* + H*", "note": "Its own record lists a doubt.", "r²SCAN+rVV10": 1.71, "HSE06-D3(BJ)": 1.84, "rev-vdW-DF2": 1.63, "RPBE": 1.68}, {"member": "CH₂* → CH* + H*", "note": "Its own record lists a doubt.", "r²SCAN+rVV10": 2.14, "HSE06-D3(BJ)": 2.38, "rev-vdW-DF2": 2.03, "RPBE": 2.11}, {"member": "GaCH₃* → Ga* + CH₃*", "note": "Its own record says why its value may be off, so it's left out here."}, {"member": "GeH₂* → GeH* + H*", "note": "Its own record lists a doubt.", "r²SCAN+rVV10": 0.79, "HSE06-D3(BJ)": 0.92, "rev-vdW-DF2": 0.69, "RPBE": 0.73}, {"member": "PH* → P* + H*", "note": "Its own record lists a doubt.", "r²SCAN+rVV10": 0.91, "HSE06-D3(BJ)": 1.09, "rev-vdW-DF2": 0.86, "RPBE": 0.89}, {"member": "SbH* → Sb* + H*", "r²SCAN+rVV10": 0.39, "HSE06-D3(BJ)": 0.54, "rev-vdW-DF2": 0.36, "RPBE": 0.37}, {"member": "SiCl₂* → SiCl* + Cl*", "note": "Its own record lists a doubt.", "r²SCAN+rVV10": 0.67, "HSE06-D3(BJ)": 0.74, "rev-vdW-DF2": 0.53, "RPBE": 0.62}, {"member": "SiHCl* → SiCl* + H*", "note": "Its own record lists a doubt.", "r²SCAN+rVV10": 1.0, "HSE06-D3(BJ)": 1.13, "rev-vdW-DF2": 0.9, "RPBE": 0.89}, {"member": "SiHCl* → SiH* + Cl*", "r²SCAN+rVV10": 0.75, "HSE06-D3(BJ)": 0.82, "rev-vdW-DF2": 0.62, "RPBE": 0.79}, {"member": "SiH₂* → SiH* + H*", "note": "Its own record lists a doubt.", "r²SCAN+rVV10": 1.1, "HSE06-D3(BJ)": 1.21, "rev-vdW-DF2": 1.02, "RPBE": 1.05}, {"member": "SnH₂* → SnH* + H*", "note": "Its own record lists a doubt.", "r²SCAN+rVV10": 0.52, "HSE06-D3(BJ)": 0.63, "rev-vdW-DF2": 0.45, "RPBE": 0.51}], "agreement": {"margin": 0.03, "all methods but RPBE": {"on_each_member's_sign": {"agree": 12, "disagree": 0}, "on_each_pair's_order": {"agree": 63, "disagree": 0, "too_close_to_tell": 3}}, "all methods": {"on_each_member's_sign": {"agree": 12, "disagree": 0}, "on_each_pair's_order": {"agree": 61, "disagree": 1, "too_close_to_tell": 4}}, "HSE06-D3(BJ) against r²SCAN+rVV10": {"on_each_member's_sign": {"agree": 12, "disagree": 0}, "on_each_pair's_order": {"agree": 63, "disagree": 0, "too_close_to_tell": 3}, "mean_difference": 0.127, "mean_absolute_difference_as_percent_of_the_mean_size": 13.0, "mean_absolute_difference_in_changes_between_members_as_percent_of_their_mean_size": 10.8}, "rev-vdW-DF2 against r²SCAN+rVV10": {"on_each_member's_sign": {"agree": 12, "disagree": 0}, "on_each_pair's_order": {"agree": 64, "disagree": 0, "too_close_to_tell": 2}, "mean_difference": -0.0867, "mean_absolute_difference_as_percent_of_the_mean_size": 8.8, "mean_absolute_difference_in_changes_between_members_as_percent_of_their_mean_size": 7.0}, "RPBE against r²SCAN+rVV10": {"on_each_member's_sign": {"agree": 12, "disagree": 0}, "on_each_pair's_order": {"agree": 63, "disagree": 1, "too_close_to_tell": 2}, "mean_difference": -0.0267, "mean_absolute_difference_as_percent_of_the_mean_size": 4.1, "mean_absolute_difference_in_changes_between_members_as_percent_of_their_mean_size": 8.2}}}, {"quantity": "the largest rise on the whole way from the reactants to the products, any desorption included, in eV", "methods_and_checks": ["Plane-wave PAW DFT on slabs in the DFT code, with no zero-point terms. A learned potential proposed the structures, r²SCAN+rVV10 converged them, and any other method is a single point on those. This sort of step missed our check against measurements. Against a barrier that we estimated from the measured lifetime of SiH₃ on Si(001) and an assumed prefactor, with zero-point terms added and the lowest of our mechanisms, r²SCAN+rVV10 was 0.34 eV too low (36% of its size). On the same structures the error was 0.34 eV (37%) in HSE06-D3(BJ), 0.53 eV (56%) in rev-vdW-DF2, 0.40 eV (43%) in RPBE. RPBE has no dispersion term, so can put a state that dispersion binds, as it does a large adsorbed molecule, far too high. The methods' agreement is therefore also counted without it."], "members": [{"member": "AsH* → As* + H*", "note": "Its own record lists a doubt.", "r²SCAN+rVV10": 0.64, "HSE06-D3(BJ)": 0.8, "rev-vdW-DF2": 0.59, "RPBE": 0.62}, {"member": "BCl* → B* + Cl*", "note": "Its own record lists a doubt.", "r²SCAN+rVV10": 1.17, "HSE06-D3(BJ)": 1.22, "rev-vdW-DF2": 1.07, "RPBE": 1.21}, {"member": "BH* → B* + H*", "note": "Its own record lists a doubt.", "r²SCAN+rVV10": 1.71, "HSE06-D3(BJ)": 1.84, "rev-vdW-DF2": 1.63, "RPBE": 1.68}, {"member": "CH₂* → CH* + H*", "note": "Its own record lists a doubt.", "r²SCAN+rVV10": 2.14, "HSE06-D3(BJ)": 2.38, "rev-vdW-DF2": 2.03, "RPBE": 2.11}, {"member": "GaCH₃* → Ga* + CH₃*", "note": "Its own record says why its value may be off, so it's left out here."}, {"member": "GeH₂* → GeH* + H*", "note": "Its own record lists a doubt.", "r²SCAN+rVV10": 0.79, "HSE06-D3(BJ)": 0.92, "rev-vdW-DF2": 0.69, "RPBE": 0.73}, {"member": "PH* → P* + H*", "note": "Its own record lists a doubt.", "r²SCAN+rVV10": 0.91, "HSE06-D3(BJ)": 1.09, "rev-vdW-DF2": 0.86, "RPBE": 0.89}, {"member": "SbH* → Sb* + H*", "r²SCAN+rVV10": 0.39, "HSE06-D3(BJ)": 0.54, "rev-vdW-DF2": 0.36, "RPBE": 0.37}, {"member": "SiCl₂* → SiCl* + Cl*", "note": "Its own record lists a doubt.", "r²SCAN+rVV10": 0.67, "HSE06-D3(BJ)": 0.74, "rev-vdW-DF2": 0.53, "RPBE": 0.62}, {"member": "SiHCl* → SiCl* + H*", "note": "Its own record lists a doubt.", "r²SCAN+rVV10": 1.0, "HSE06-D3(BJ)": 1.13, "rev-vdW-DF2": 0.9, "RPBE": 0.89}, {"member": "SiHCl* → SiH* + Cl*", "r²SCAN+rVV10": 0.75, "HSE06-D3(BJ)": 0.82, "rev-vdW-DF2": 0.62, "RPBE": 0.79}, {"member": "SiH₂* → SiH* + H*", "note": "Its own record lists a doubt.", "r²SCAN+rVV10": 1.1, "HSE06-D3(BJ)": 1.21, "rev-vdW-DF2": 1.02, "RPBE": 1.05}, {"member": "SnH₂* → SnH* + H*", "note": "Its own record lists a doubt.", "r²SCAN+rVV10": 0.52, "HSE06-D3(BJ)": 0.63, "rev-vdW-DF2": 0.45, "RPBE": 0.51}], "agreement": {"margin": 0.03, "all methods but RPBE": {"on_each_member's_sign": {"agree": 12, "disagree": 0}, "on_each_pair's_order": {"agree": 63, "disagree": 0, "too_close_to_tell": 3}}, "all methods": {"on_each_member's_sign": {"agree": 12, "disagree": 0}, "on_each_pair's_order": {"agree": 61, "disagree": 1, "too_close_to_tell": 4}}, "HSE06-D3(BJ) against r²SCAN+rVV10": {"on_each_member's_sign": {"agree": 12, "disagree": 0}, "on_each_pair's_order": {"agree": 63, "disagree": 0, "too_close_to_tell": 3}, "mean_difference": 0.127, "mean_absolute_difference_as_percent_of_the_mean_size": 13.0, "mean_absolute_difference_in_changes_between_members_as_percent_of_their_mean_size": 10.8}, "rev-vdW-DF2 against r²SCAN+rVV10": {"on_each_member's_sign": {"agree": 12, "disagree": 0}, "on_each_pair's_order": {"agree": 64, "disagree": 0, "too_close_to_tell": 2}, "mean_difference": -0.0867, "mean_absolute_difference_as_percent_of_the_mean_size": 8.8, "mean_absolute_difference_in_changes_between_members_as_percent_of_their_mean_size": 7.0}, "RPBE against r²SCAN+rVV10": {"on_each_member's_sign": {"agree": 12, "disagree": 0}, "on_each_pair's_order": {"agree": 63, "disagree": 1, "too_close_to_tell": 2}, "mean_difference": -0.0267, "mean_absolute_difference_as_percent_of_the_mean_size": 4.1, "mean_absolute_difference_in_changes_between_members_as_percent_of_their_mean_size": 8.2}}}, {"quantity": "the reaction energy, in eV", "methods_and_checks": ["Plane-wave PAW DFT on slabs in the DFT code, with no zero-point terms. A learned potential proposed the structures, r²SCAN+rVV10 converged them, and any other method is a single point on those. This sort of step missed our check against measurements. Against a barrier that we estimated from the measured lifetime of SiH₃ on Si(001) and an assumed prefactor, with zero-point terms added and the lowest of our mechanisms, r²SCAN+rVV10 was 0.34 eV too low (36% of its size). On the same structures the error was 0.34 eV (37%) in HSE06-D3(BJ), 0.53 eV (56%) in rev-vdW-DF2, 0.40 eV (43%) in RPBE. RPBE has no dispersion term, so can put a state that dispersion binds, as it does a large adsorbed molecule, far too high. The methods' agreement is therefore also counted without it."], "members": [{"member": "AsH* → As* + H*", "note": "Its own record lists a doubt.", "r²SCAN+rVV10": -0.27, "HSE06-D3(BJ)": -0.16, "rev-vdW-DF2": -0.05, "RPBE": -0.09}, {"member": "BCl* → B* + Cl*", "note": "Its own record lists a doubt.", "r²SCAN+rVV10": 0.05, "HSE06-D3(BJ)": -0.06, "rev-vdW-DF2": -0.06, "RPBE": 0.07}, {"member": "BH* → B* + H*", "note": "Its own record lists a doubt.", "r²SCAN+rVV10": 0.07, "HSE06-D3(BJ)": 0.02, "rev-vdW-DF2": 0.18, "RPBE": 0.26}, {"member": "CH₂* → CH* + H*", "note": "Its own record lists a doubt.", "r²SCAN+rVV10": 0.6, "HSE06-D3(BJ)": 0.7, "rev-vdW-DF2": 0.54, "RPBE": 0.67}, {"member": "GaCH₃* → Ga* + CH₃*", "note": "Its own record lists a doubt. ", "r²SCAN+rVV10": -1.22, "HSE06-D3(BJ)": -1.24, "rev-vdW-DF2": -1.32, "RPBE": -1.08}, {"member": "GeH₂* → GeH* + H*", "note": "Its own record lists a doubt.", "r²SCAN+rVV10": -0.38, "HSE06-D3(BJ)": -0.27, "rev-vdW-DF2": -0.33, "RPBE": -0.28}, {"member": "PH* → P* + H*", "note": "Its own record lists a doubt.", "r²SCAN+rVV10": -0.05, "HSE06-D3(BJ)": 0.12, "rev-vdW-DF2": 0.11, "RPBE": 0.11}, {"member": "SbH* → Sb* + H*", "r²SCAN+rVV10": -0.47, "HSE06-D3(BJ)": -0.35, "rev-vdW-DF2": -0.44, "RPBE": -0.4}, {"member": "SiCl₂* → SiCl* + Cl*", "note": "Its own record lists a doubt.", "r²SCAN+rVV10": -0.04, "HSE06-D3(BJ)": 0.01, "rev-vdW-DF2": -0.02, "RPBE": 0.08}, {"member": "SiHCl* → SiCl* + H*", "note": "Its own record lists a doubt.", "r²SCAN+rVV10": -0.08, "HSE06-D3(BJ)": 0.0, "rev-vdW-DF2": -0.02, "RPBE": 0.05}, {"member": "SiHCl* → SiH* + Cl*", "r²SCAN+rVV10": 0.04, "HSE06-D3(BJ)": 0.12, "rev-vdW-DF2": 0.03, "RPBE": 0.15}, {"member": "SiH₂* → SiH* + H*", "note": "Its own record lists a doubt.", "r²SCAN+rVV10": 0.07, "HSE06-D3(BJ)": 0.14, "rev-vdW-DF2": 0.17, "RPBE": 0.2}, {"member": "SnH₂* → SnH* + H*", "note": "Its own record lists a doubt.", "r²SCAN+rVV10": -0.69, "HSE06-D3(BJ)": -0.57, "rev-vdW-DF2": -0.63, "RPBE": -0.57}], "agreement": {"margin": 0.03, "all methods but RPBE": {"on_each_member's_sign": {"agree": 7, "disagree": 2, "too_close_to_tell": 4}, "on_each_pair's_order": {"agree": 58, "disagree": 6, "too_close_to_tell": 14}}, "all methods": {"on_each_member's_sign": {"agree": 7, "disagree": 4, "too_close_to_tell": 2}, "on_each_pair's_order": {"agree": 58, "disagree": 7, "too_close_to_tell": 13}}, "HSE06-D3(BJ) against r²SCAN+rVV10": {"on_each_member's_sign": {"agree": 8, "disagree": 2, "too_close_to_tell": 3}, "on_each_pair's_order": {"agree": 61, "disagree": 4, "too_close_to_tell": 13}, "mean_difference": 0.0638, "mean_absolute_difference_as_percent_of_the_mean_size": 29.5, "mean_absolute_difference_in_changes_between_members_as_percent_of_their_mean_size": 17.9}, "rev-vdW-DF2 against r²SCAN+rVV10": {"on_each_member's_sign": {"agree": 8, "disagree": 2, "too_close_to_tell": 3}, "on_each_pair's_order": {"agree": 62, "disagree": 4, "too_close_to_tell": 12}, "mean_difference": 0.0408, "mean_absolute_difference_as_percent_of_the_mean_size": 27.0, "mean_absolute_difference_in_changes_between_members_as_percent_of_their_mean_size": 23.4}, "RPBE against r²SCAN+rVV10": {"on_each_member's_sign": {"agree": 10, "disagree": 3}, "on_each_pair's_order": {"agree": 66, "disagree": 1, "too_close_to_tell": 11}, "mean_difference": 0.118, "mean_absolute_difference_as_percent_of_the_mean_size": 38.2, "mean_absolute_difference_in_changes_between_members_as_percent_of_their_mean_size": 11.2}}}]}